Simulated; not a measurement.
{"formula": "Ga5As3S3", "space_group": "Pmm2", "property": "point defect", "of": {"defect": "S on As's site", "site": ["As", "1c", 0.5, 0, 0.2597]}, "method": {"name": "HSE06 supercell at one k-point, with the atoms held where r²SCAN left them after a search in PBEsol, and corrected for its size", "program": "VASP 6.6.1, with our DFT code for the band gap and the permittivities, and pydefect 0.10.1 for the correction"}, "notes": ["Charges from +1 to −1 were calculated, in a supercell of 55 atoms whose images lie 9.6 Å apart. There, at one mean-value k-point, away from Γ, VASP relaxed twelve defect structures with PBEsol, and then, with r²SCAN, the best at each charge that the defect held. A relaxation stops, often at its first step in the second functional, once it is predicted to gain under 4 meV more in the first or 8 meV in the second, and that gain is counted. One that runs out of steps may have up to 50 meV left. The size correction (after Kumagai and Oba) uses a static permittivity of 10.2 to 12.7 by axis. Of two sites it is on the one that is lowest at a charge of +1, by 0.01 eV in PBEsol. Its other charges were started only there, and on another site its levels may differ.", "Only the nearest neighbours are listed, so longer bonds may be left out.", "A shallow level's depth isn't the hybrid's own, since the model takes its mass and permittivity from the study in r²SCAN.", "The remaining notes are on the crystal's structure and ground state.", "The gap in r²SCAN is typically 20 to 30% too narrow, by our tests."], "caution": "Some of these results are doubtful; see the notes after them.", "structure": {"cell": {"a": 3.884, "b": 11.606, "c": 5.577}, "sites": [["Ga", "1a", 0, 0, 0], ["Ga", "2g", 0, 0.3454, 0.0274], ["Ga", "2h", 0.5, 0.1748, 0.5042], ["As", "1c", 0.5, 0, 0.2597], ["As", "2g", 0, 0.1767, 0.7627], ["S", "1b", 0, 0.5, 0.7964], ["S", "2h", 0.5, 0.3401, 0.2738]], "relaxed_in": "r²SCAN", "starting_structure": "a calculated one, made by putting other elements into a structure from the Materials Project or the Crystallography Open Database and relaxing it with the learned potential PET-OMat"}, "values": {"host_band_gap_eV": 1.71, "stable_charges": [1, 0], "transition_levels": [{"charges": "+1/0", "above_valence_band_eV": 1.69, "below_conduction_band_eV": 0.02, "kind": "shallow donor"}]}, "ground_state": {"method": "r²SCAN", "program": "our DFT code", "energy_above_hull_meV_per_atom": 20, "magnetic_order": "none"}, "notes_on_the_results": {"notes": ["VASP then ran HSE06 on three of the defect's structures and on the perfect cell, with the atoms held. Those are the states that were stable in r²SCAN or might become so, and the hybrid hasn't tested any other charge. The valence-band top is the perfect cell's highest level, moved by r²SCAN's step from its k-point to the true top, and the gap of 1.7 eV is HSE06's by our DFT code.", "As the Fermi level rises through the gap, the defect's charge goes from +1 to 0. (+1/0) is shallow: no deeper state of its electron was found, and a hydrogen-like model with a calculated band mass of 0.17 free-electron masses binds it by roughly 0.019 eV. No negative state was found to be stable in the gap (though the crossing (+1/−1) lies only 0.16 eV inside the conduction band).", "Counting from the valence-band top, the study from r²SCAN's energies, in the same gap, has (+1/0) shallow, about 0.019 eV from the conduction-band bottom by a hydrogen-like model.", "At a charge of +1, it has 4 Ga at 2.43 to 2.47 Å, where As had 4 Ga at 2.43 Å.", "In HSE06 some of the charge is in a band at a charge of 0, so that state is left out.", "These further numbers aren't settled. A state at a charge of 0 isn't counted, since some of the charge is in a band. If it is counted, then by HSE06's own states, at +1, 0 and −1, (+1/0) lies 0.31 eV inside the conduction band. The energy of so spread an electron depends on the cell. At its one k-point, the perfect crystal's lowest empty level lies 0.71 eV above the conduction-band bottom, and the electron gains up to 0.10 eV by exchange with itself."], "on_the_method": {"known_error": "This sort of defect wasn't checked systematically, but donors' levels deeper than 0.1 eV were 0.3 eV from measured ones on average, and anion vacancies' 0.5 eV."}}, "run_times": {"this_property": ["Our DFT code, r²SCAN single point (11 atoms, 32 k-points): 12 s on 4 vCPUs (Intel Xeon).", "Our DFT code, HSE06 single point with band energies (11 atoms, 64 k-points, bands at 4 k-points): 1.8 min on 16 vCPUs (AMD EPYC).", "Our DFT code, r²SCAN single point with band energies (11 atoms, 72 k-points, bands at 4 k-points): 20 s on 4 vCPUs (Intel Xeon).", "Our DFT code, r²SCAN DFPT Γ-point phonons, permittivity and Born charges with their ground state (11 atoms, 100 k-points, further k-points of its own for the field's response): 2.2 min on 16 vCPUs (Intel Xeon).", "pydefect, finite-size charge corrections, 16 runs: 2 to 4 s each on 4 vCPUs, summing to 38 s.", "Its runs, timed or not, include those on the perfect crystal, and the semilocal search for the defect's structures."]}}